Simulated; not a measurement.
{"formula": "Ra2GaGeN", "space_group": "P2_1/m", "property": "electric field gradients and quadrupole couplings", "method": {"name": "r²SCAN+rVV10", "program": "dft", "known_error": "In our tests on 74 crystals, 83 quadrupole couplings of various elements lay typically 10% from the measured ones, and within 25% four times in five, though small ones can be far off."}, "notes": ["The gradients are for atoms at rest. Vzz is the tensor's principal value of largest size. A coupling is the size of eQVzz/h, for the isotope's tabulated quadrupole moment Q (Stone, IAEA, INDC(NDS)-0833, 2021). A site's number counts its element's sites in the structure's order.", "We haven't compared a gradient at Ra1 and Ra2 with measurement, so the known error doesn't cover it.", "The values leave out spin–orbit coupling.", "The remaining notes are on the crystal's structure and ground state.", "Nearly all the compounds of Ra from which the hull is built are copies of like elements' compounds, so a missing competing phase is likelier than usual."], "caution": "The crystal's structure or ground state is in some doubt; see the notes after the results.", "structure": {"cell": {"a": 7.432, "b": 4.248, "c": 9.569, "beta": 109.08}, "sites": [["Ra", "2e", 0.1875, 0.25, 0.3833], ["Ra", "2e", 0.2052, 0.25, 0.9602], ["Ga", "2e", 0.5402, 0.25, 0.7536], ["Ge", "2e", 0.652, 0.25, 0.2965], ["N", "2e", 0.8086, 0.25, 0.8279]], "relaxed_in": "r²SCAN+rVV10", "starting_structure": "a calculated one, made by putting other elements into a structure from the Materials Project or the Crystallography Open Database, with its cell estimated from like compounds, by learned potentials and a fit to DFT's volumes"}, "values": {"sites": {"Ra1": {"Vzz_1e21_V_per_m2": 10.8, "asymmetry": 0.69}, "Ra2": {"Vzz_1e21_V_per_m2": 9.62, "asymmetry": 0.69}, "Ga": {"Vzz_1e21_V_per_m2": 15.1, "asymmetry": 0.64, "Vzz_axis": "along c", "isotope": "69Ga", "quadrupole_coupling_size_MHz": 62.4, "highest_NQR_line_MHz": 33.3}, "Ge": {"Vzz_1e21_V_per_m2": 4.97, "asymmetry": 0.36, "isotope": "73Ge", "quadrupole_coupling_size_MHz": 23.6, "highest_NQR_line_MHz": 3.89}, "N": {"Vzz_1e21_V_per_m2": -2.81, "asymmetry": 0.45, "isotope": "14N", "quadrupole_coupling_size_MHz": 1.39, "highest_NQR_line_MHz": 1.2}}}, "ground_state": {"method": "r²SCAN+rVV10", "program": "dft", "energy_above_hull_meV_per_atom": 0, "magnetic_order": "none"}, "notes_on_the_results": {"notes": ["By Löwdin's projections, Ga's p orbital along the axis of Vzz holds 0.56 electrons, and the two across it 0.66 each on average. These counts move charge from anions to cations, so they compare only between sites with like neighbours, and to about 0.03 electron. In our tests an imbalance of under 0.2 electron followed the gradient poorly.", "The remaining notes are on the crystal's structure and ground state.", "In r²SCAN+rVV10, a gap as narrow as this crystal's is often half the real one, or less."]}, "run_times": {"this_property": ["r²SCAN+rVV10 single point with electric field gradients (10 atoms, 140 k-points): 20 s on 16 vCPUs (Intel Xeon).", "r²SCAN+rVV10 single point (10 atoms, 140 k-points): 28 s on 16 vCPUs (Intel Xeon).", "Together these used 13 vCPU-minutes."]}}